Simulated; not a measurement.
{"property": "core-level binding energies and their shifts (XPS)", "surface": "amorphous SiO₂ with 4.1 Si–CH₃ per nm²", "species": "PhSH (benzenethiol), adsorbed whole. No atom of it is within bonding distance of the surface, and it has no ordinary hydrogen bond.", "structure_from": "r²SCAN+rVV10 in our DFT code relaxed it, after a search with a learned potential. It's the lowest structure found in which the adsorbate stays whole, and its reactions, which may lead lower, weren't searched for. In that functional it lies at -0.76 eV from the clean slab and the free adsorbate.", "series": ["Core levels after adsorption of H2S and the thiols, RSH, on amorphous SiO₂ with 4.1 Si–CH₃ per nm², changing the group R", "Core levels after adsorption of substituted benzenes on amorphous SiO₂ with 4.1 Si–CH₃ per nm², changing the substituent", "Core levels after adsorption of PhSH on the metals, nitrides and oxides that meet in selective deposition, changing the surface", "Core levels after adsorption of PhSH on amorphous SiO₂, changing how the surface is ended"], "slab": "The slab was cut from a glass that the learned potential PET-MAD-S 1.6 quenched from the melt, and that r²SCAN+rVV10 relaxed to zero stress. Its lower part is held, and the cut bonds there are capped with H or OH. That potential chose which silanols to condense, and annealed the top, and r²SCAN+rVV10 then chose among several forms. CH₃ took the place of every silanol's OH, and one Si bears two. Here its cell has 54 O, 29 Si, 30 H, 12 C and S in all, on 1.45 nm², which makes 0.69 of the added species per nm². This is one patch of 1.5 nm² of one glass, whose sites differ from each other and from other patches'. It has strained small rings, and hollows about 5 Å deep. Its CH₃ are crowded, so taking one off can also release strain.", "definition": "A binding energy is the energy that takes one electron out of that atom's core shell, with the other electrons relaxed and the nuclei held, as in the main line of an X-ray photoelectron spectrum (XPS). It counts from the clean face's vacuum level, with the substrate's own lines held where they are on the clean face, as spectra are aligned in practice. A measured spectrum counts from the sample's Fermi level, and so lies several eV lower, so it's the distances between the lines here, the substrate's included, that compare with one. A shift is this line less the other, so that a positive one is a higher binding energy. Its initial-state part is the change in the depth of the shell's Kohn–Sham level without a hole, and its final-state part is the rest, which is negative where the hole is better screened. Satellites, multiplets and vibrations are left out.", "method": "Plane-wave PAW DFT in VASP 6.6.1, in r²SCAN, HSE06 and PBEsol, all on that one structure, with a cutoff of 450 eV, real-space projectors, Gaussian smearing of 0.05 eV, the Γ point, and the Coulomb kernel cut off across the vacuum. The PAW files are O, Si_GW, H, C and S_GW. Each energy is the difference of two self-consistent total energies, with and without the hole (ΔSCF). The hole is spherical and has no spin, and the rest of the core is frozen. The runs have no spin. The electron leaves the slab. Our own classical correction turns the thin slab, with a hole in every cell, into a thick solid with one hole. It treats the hole as a charge in a layered dielectric (after Komsa and Pasquarello, Phys. Rev. Lett. 110, 095505, 2013), whose permittivity is the slab's own answer to a field in r²SCAN. With a hole the bands' fillings are held, with few or no empty bands, so VASP's warnings of too few bands and of their order are expected. The energy is minimised until a step gains under 3 meV, or for at most 16 steps (twice, if those still gain over 30), in PBEsol from the ground state's orbitals, and then in each other functional from the last one's. That aims at the state which grows out of the ground state, though where the hole pulls an empty level down, electrons can drift into it. Charges are Bader's, from critic2, and count the hole's own. They're only a rough guide to a shift, since a hole makes its atom's basin swell, and the border between two atoms of one element moves easily. So a species' gain of Bader electrons overstates what the hole draws from the slab, most of all where its atom is bonded to the surface. A bond here is a distance within about 0.4 Å of the sum of two covalent radii.", "scale": "The calculation gives only differences, so each functional is made to match one measured line of each element, which no shift depends on: S 2p3/2 at 170.2 eV in H2S gas (as given by Jolly, 1980); C 1s at 290.84 eV in CH4 gas (as given by Wang and Chong, 2025); O 1s at 539.9 eV in H2O gas (as given by Ozaki et al., 2016); Si 2p3/2 at 107.1 eV in SiH4 gas (our estimate from the 107.3 eV that Ozaki et al., 2016 give for Si 2p, which we take for the doublet's centre).", "known_errors": "Our lab check was on OH, water and small molecules on oxides, half of them on TiO₂. r²SCAN missed 14 measured shifts between two lines of one element in one sample by 0.30 eV on average, or 11% of their mean size (HSE06 by 0.31 eV and PBEsol by 0.29 eV), and by 1.1 at most, and had the right sign in 14 of the 14 of 0.2 eV or more. It missed 4 distances between lines of unlike elements by 0.34 eV on average, or 0.16% (HSE06 by 0.26 eV and PBEsol by 0.53 eV), and by 0.5 at most. That met our own marks. It had no case like this one, with such a species on this sort of substrate, so these values' errors may be larger. On the molecules by which we chose the PAW files, r²SCAN's shifts differed on average from those of all-electron PySCF, whose whole core relaxes, by 0.29 eV for S (6%; 6 molecules; 0.05 eV in the final-state part alone), 0.05 eV for C (1%; 10 molecules; 0.03 eV in the final-state part alone), 0.03 eV for O (2%; 8 molecules; 0.05 eV in the final-state part alone) and 0.18 eV for Si (7%; 6 molecules; 0.11 eV in the final-state part alone). In tests on a few insulators and semiconductors, a line moved by 0.03 eV on average and 0.16 at most with the holes twice as far apart, at the same coverage (21 holes, in PBEsol); by 0.03 eV on average and 0.10 at most with a thicker slab (9 holes, in PBEsol); by 0.01 eV on average and 0.08 at most with a finer k-mesh (15 holes, in PBEsol); by 0.03 eV on average and 0.13 at most with a cutoff of 600 eV and exact projectors (9 holes, in r²SCAN). Between our thin slabs of one compound, the distance of the substrate's own lines from each other varies by up to about 0.4 eV (0.7 in SrTiO₃). No shift of a surface species from a free molecule was checked against measurements, and such a one also has the error of the face's vacuum level. The lines are for this coverage, and include the field of the species in the other cells. In three PBEsol tests outside metals, a quarter of the coverage moved a line by 0.14 to 0.37 eV, or 14 to 27% of the species' change to the vacuum level. A line also depends on its structure: bonds 0.02 Å shorter moved one molecule's Hf 4f by 0.22 eV.", "substrate": {"about": "Its own lines are of a hole on one atom near the clean slab's middle, which is only 5 Å under its outermost atoms, moved by their initial-state shifts to the mean of that element's atoms there.", "binding_energy_eV": {"Si 2p3/2": {"r²SCAN": 108.09, "HSE06": 108.1, "PBEsol": 107.83}, "O 1s": {"r²SCAN": 537.34, "HSE06": 537.28, "PBEsol": 537.31}}, "standard_deviation_of_those_atoms'_levels_in_r²SCAN_eV": {"Si": 0.22, "O": 0.18}, "electronic_permittivity_in_the_slab's_middle_in_r²SCAN": 2.3, "change_of_the_vacuum_level_from_the_clean_face's_in_r²SCAN_eV": 0.14}, "lines": [{"line": "S 2p3/2", "atom": "S1", "which_is": "S in PhSH (which has no bond to the surface), bonded to H and C", "atoms_like_it_with_itself": 1, "bond_lengths_ang": {"H": [1.34], "C": [1.76]}, "height_over_the_clean_face's_outermost_heavy_atom_ang": 0.4, "binding_energy_eV": {"r²SCAN": 168.32, "HSE06": 168.33, "PBEsol": 168.3}, "shifts": [{"from": "free PhSH's S bonded to H and C", "eV": {"r²SCAN": -1.09, "HSE06": -1.1, "PBEsol": -1.14}, "initial-state_part_in_r²SCAN_eV": -0.28, "final-state_part_in_r²SCAN_eV": -0.81}], "in_r²SCAN": {"bader_charge_without_and_with_the_hole_e": [0.07, 0.0], "species'_gain_of_bader_electrons_with_the_hole": 0.07, "correction_for_the_hole's_images_already_included_eV": 2.33}}, {"line": "C 1s", "atom": "C2", "which_is": "C in PhSH (which has no bond to the surface), bonded to 2 C and S", "atoms_like_it_with_itself": 1, "bond_lengths_ang": {"C": [1.4, 1.4], "S": [1.76]}, "height_over_the_clean_face's_outermost_heavy_atom_ang": -0.1, "binding_energy_eV": {"r²SCAN": 290.1, "HSE06": 290.15, "PBEsol": 290.15}, "shifts": [{"from": "free PhSH's C bonded to 2 C and S", "eV": {"r²SCAN": -1.04, "HSE06": -1.06, "PBEsol": -1.09}, "initial-state_part_in_r²SCAN_eV": -0.25, "final-state_part_in_r²SCAN_eV": -0.79}], "in_r²SCAN": {"bader_charge_without_and_with_the_hole_e": [-0.27, -1.26], "species'_gain_of_bader_electrons_with_the_hole": 0.07, "correction_for_the_hole's_images_already_included_eV": 2.31}}, {"line": "C 1s", "atom": "C3", "which_is": "C in PhSH (which has no bond to the surface), bonded to H and 2 C", "atoms_like_it_with_itself": 5, "bond_lengths_ang": {"H": [1.08], "C": [1.39, 1.4]}, "height_over_the_clean_face's_outermost_heavy_atom_ang": -1.4, "binding_energy_eV": {"r²SCAN": 289.15, "HSE06": 289.19, "PBEsol": 289.18}, "shifts": [{"from": "free PhSH's C bonded to H and 2 C (the mean of 5 such atoms, at 290.27 eV in r²SCAN, which lie from 290.09 to 290.37)", "eV": {"r²SCAN": -1.12, "HSE06": -1.14, "PBEsol": -1.16}, "initial-state_part_in_r²SCAN_eV": -0.23, "final-state_part_in_r²SCAN_eV": -0.89}], "in_r²SCAN": {"bader_charge_without_and_with_the_hole_e": [0.06, -1.23], "species'_gain_of_bader_electrons_with_the_hole": 0.06, "range_of_the_like_atoms'_initial-state_shifts_from_this_one_eV": [-0.22, 0.05], "correction_for_the_hole's_images_already_included_eV": 2.28}}], "agreement_of_the_functionals": {"shifts_whose_sign_they_agree_on": 3, "shifts_whose_sign_they_disagree_on": 0, "their_mean_span": "0.05 eV, or 4% of the shifts' mean size"}, "clean_face's_top_atoms'_binding_energies_in_r²SCAN_eV": ["C bonded to 3 H and Si, 0.7 Å deep: 289.31"], "structure": {"about": "In Å, with z along the outward normal. The atoms with lines are numbered, and the rest of the species and the slab's nearest atoms follow.", "cell_ang": [[12.048, 0.0, 0.0], [-0.184, 12.041, 0.0], [0.0, 0.0, 23.0]], "atoms": ["S1 0.00 0.00 0.00", "C2 -0.04 -1.69 -0.51", "C3 0.26 -2.09 -1.81", "C 0.21 -3.43 -2.15", "C -0.15 -4.39 -1.21", "C -0.45 -3.99 0.09", "C -0.39 -2.65 0.44", "H 0.19 0.53 -1.22", "H 0.54 -1.35 -2.56", "H 0.45 -3.73 -3.17", "H -0.17 -5.44 -1.48", "H -0.72 -4.72 0.83", "H -0.63 -2.34 1.45", "H 2.75 -1.34 -1.31", "O -1.64 0.48 -3.08", "O -0.81 4.93 -3.62", "O -1.63 -4.78 -4.67", "O -1.32 2.84 -2.00", "H -2.79 -0.94 -0.21", "O 2.44 5.97 -1.94", "H 2.52 -3.56 -0.37", "H 3.14 0.37 -1.25", "O 0.96 3.94 -1.92", "O 3.27 8.03 -3.33", "O -1.95 -2.13 -4.22", "H -3.21 -5.99 -1.13", "O 0.54 0.29 -5.28", "Si -2.44 1.82 -2.54", "Si -0.22 3.58 -2.94", "Si -2.44 -0.57 -4.07", "C 3.55 -0.63 -1.11", "O 0.37 2.51 -4.02", "Si -2.33 -3.39 -5.20", "H -3.55 -2.30 -1.04"]}, "run_times": ["the ground state of a slab in VASP, in PBEsol and then r²SCAN and then HSE06, with its answer to a field (126 atoms): 666 s on 16 vCPUs (AMD EPYC).", "a core hole of a slab in VASP, in PBEsol and then r²SCAN and then HSE06, 3 runs (126 atoms): 426 to 528 s each on 16 vCPUs (AMD EPYC, Intel Xeon)."]}